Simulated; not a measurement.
{"formula": "CoGa", "space_group": "Pm-3m", "property": "a calculation that gave no result", "of": {"calculation": "a search for hops in a learned potential", "settings": {"ion": "Co", "by": "vacancy"}}, "method": {"name": "a search for hops in a learned potential, for the crystal as relaxed in r²SCAN", "program": "UPET 0.3.1, and the DFT code"}, "notes": ["The remaining notes are on the crystal's structure and ground state.", "r²SCAN can give a metal moments that are too large, or that the real one lacks, and can choose the wrong order."], "caution": "The crystal's structure or ground state is in some doubt; see the notes after the results.", "structure": {"cell": {"a": 2.856}, "sites": [["Co", "1a", 0, 0, 0], ["Ga", "1b", 0.5, 0.5, 0.5]], "relaxed_in": "r²SCAN", "starting_structure": "a measured one from the Crystallography Open Database"}, "ground_state": {"method": "r²SCAN", "program": "dft", "energy_above_hull_meV_per_atom": 0, "magnetic_order": "antiferromagnetic"}, "notes_on_the_results": {"notes": ["No barrier is given for Co by vacancies, since the lowest path that was found between Co's own sites needs a hop of 2.86 Å, while Ga's lie 2.47 Å from them, so that a cycle of jumps through those, which isn't tried, may be lower. So DFT had no sound path to calculate. The search ran in the learned potential PET-OMat, in a supercell of 64 atoms that repeats every 9.9 Å, with the crystal's lattice held. The vacancy and its saddles were then relaxed again in a cell of 256 atoms (16.2 Å), whose energies are given. Energies are counted from the vacancy's lowest form. The lowest hop is one of 2.86 Å along ⟨100⟩, with its saddle at 2.80 eV. Of 2 candidate hops, 1 was followed to a saddle. As the potential relaxes them, without DFT, the hops that it followed to a saddle cross the crystal in all three directions at 2.80 eV, which fails a check and may be far off. That figure doesn't count as a value. Every barrier, place, length and energy here, but the perfect crystal's, comes from structures that the learned potential relaxed and DFT didn't. Within one search, any second potential only recalculates the energies, with no atom moved, and its figures aren't given here.", "The remaining notes are on the crystal's structure and ground state.", "In its magnetic order, a distortion strains the crystal by up to 1.9%, which is averaged out in the structure that is given."]}, "run_times": {"this_calculation": ["The learned potential PET-OMat, relaxations and nudged elastic bands for a vacancy's hops, then single points of the smaller cell in MACE-MPA-0 (63 atoms, at least 1 path, minima and saddles relaxed again with 255 atoms): 39 s on 16 vCPUs (AMD EPYC)."]}}